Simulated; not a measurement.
{"formula": "Ba3Ag4In4", "space_group": "Immm", "property": "Bader charges", "method": {"name": "r²SCAN, with Bader's analysis of the density", "program": "our DFT code", "known_error": "In our tests on over 100 crystals, our DFT code's and VASP's mean charges of an element differed by 0.01 e in the median, and by about 0.3 e at most, in perchlorates, where our DFT code's match a calculation with all the electrons."}, "notes": ["Sites are numbered by element in the order of the structure's list, and are given only where an element's atoms differ by 0.05 e or more.", "A Bader charge is not an oxidation state: in a salt it's usually smaller, and in an alloy it also counts how the atoms share the space.", "Our own script averages the atoms' charges, and gives any maximum of the density on a bond between two like atoms of a non-metal or metalloid to those atoms.", "Electrons between the atoms, as in an electride, count as an atom's unless the density has a maximum there."], "values": {"mean_charges_e": {"Ba": 1.26, "Ag": -0.73, "In": -0.21}, "charges_of_unlike_sites_e": {"In1": -0.01, "In2": -0.41}, "mean_basin_volumes_Å3": {"Ba": 29.6, "Ag": 29.7, "In": 30.5}}, "structure": {"cell": {"a": 4.657, "b": 4.826, "c": 29.339}, "sites": [["Ba", "2a", 0, 0, 0], ["Ba", "4j", 0.5, 0, 0.3507], ["Ag", "4i", 0, 0, 0.4517], ["Ag", "4j", 0.5, 0, 0.1941], ["In", "4i", 0, 0, 0.2508], ["In", "4j", 0.5, 0, 0.0978]], "relaxed_in": "r²SCAN", "starting_structure": "a calculated one from the Alexandria database"}, "ground_state": {"method": "r²SCAN", "program": "our DFT code", "energy_above_hull_meV_per_atom": 67, "magnetic_order": "none"}, "run_times": {"this_property": ["Our DFT code, r²SCAN single point with Bader charges (11 atoms, 288 k-points): 17 s on 16 vCPUs (AMD EPYC)."]}}